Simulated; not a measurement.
{"formula": "C14H7ClN4O5", "space_group": "P-1", "property": "relaxed structure and formation energy", "method": {"name": "r²SCAN+rVV10", "program": "dft", "known_error": "On molecular and organic crystals with hydrogen in our tests, none with a Hubbard U, it put 14 formation energies 0.1 eV per atom below their measured enthalpies, and made volumes 5% too small, on average. Its competing phases and elements may have used any of our builds. Put on one zero, their energies agreed within 0.13 meV per atom in nine of ten, but about one magnetic run in fifty ended in another state."}, "notes": ["The hull is built from a list of measured and predicted phases of these elements, in the same method. Most of those were relaxed by a learned potential and then loosely by DFT, which in a few left the potential's cell as it was.", "The formation energy leaves out zero-point energy, which matters with so much hydrogen, and in our tests those of compounds rich in N–H bonds lay 0.06 to 0.19 eV per atom below their measured enthalpies.", "The cohesive energy is relative to free atoms, and not to free molecules.", "An organic compound can lie far above the hull and still keep, since its bonds change only over high barriers.", "The groups are judged by their atoms' distances, and leave out bonds to metals.", "A label such as C1 counts that element's sites, in the structure's order.", "The formation energy is relative to graphite, H₂ molecules, O₂ molecules, N₂ molecules and Cl₂ molecules.", "Our list of phases has no other structure of this formula, so none was compared.", "In a crystal of molecules, the gap in r²SCAN+rVV10 was typically 35 to 45% narrower than by G₀W₀ in our tests."], "values": {"formation_energy_eV_per_atom": -0.075, "energy_above_hull_meV_per_atom": 471, "cohesive_energy_eV_per_atom": 5.2, "band_gap_eV": 2.46, "gap_is_direct": true, "least_direct_gap_eV": 2.46, "density_g_per_cm3": 1.78, "volume_Å3_per_atom": 10.46, "magnetic_order": "none", "covalent_groups_of_non_metals_per_formula_unit": {"C14H7ClN4O5": 1}, "dimensions_of_bonding": 0, "is_polar": false, "nearest_neighbours_Å": {"H–N": 1.01, "C–H": 1.08, "C–N": 1.16, "C–O": 1.22, "O–N": 1.22, "C–C": 1.37, "C–Cl": 1.72}, "neighbours": {"C1": "1 N at 1.16 Å and 1 C at 1.42 Å (N–C–C 177°)", "C2 and C10": "3 C at 1.39 to 1.49 Å", "C3, C4, C6, C9, C11 and C12": "1 H at 1.08 Å and 2 C at 1.37 to 1.40 Å (C–C–C 119 to 121°)", "C5, C7 and C14": "2 C at 1.38 to 1.42 Å and 1 N at 1.38 to 1.46 Å", "C8": "1 O at 1.22 Å, 1 N at 1.38 Å and 1 C at 1.49 Å", "C13": "2 C at 1.39 and 1.40 Å (119° apart) and 1 Cl at 1.72 Å", "H1, H2, H3, H5, H6 and H7": "1 C at 1.08 Å", "H4": "1 N at 1.01 Å, facing 1 O at 1.92 Å (N–H···O 126°)", "O1, O2, O3 and O5": "1 N at 1.22 to 1.24 Å", "O4": "1 C at 1.22 Å", "N1": "1 C at 1.16 Å", "N2 and N4": "2 O at 1.22 to 1.24 Å (123 to 125° apart) and 1 C at 1.45 to 1.46 Å", "N3": "1 H at 1.01 Å and 2 C at 1.38 Å (C–N–C 126°)", "Cl": "1 C at 1.72 Å"}, "lowest_mixture_of_other_formulas": [{"formula": "C3H3O3N3", "space_group": "C2/c", "share_of_atoms": 0.387, "formation_energy_eV_per_atom": -0.711, "structure_is_from": "the Materials Project"}, {"formula": "C", "share_of_atoms": 0.323}, {"formula": "NH4Cl", "space_group": "P-43m", "share_of_atoms": 0.194, "formation_energy_eV_per_atom": -0.706, "structure_is_from": "the Materials Project"}, {"formula": "CO2", "space_group": "Pa-3", "share_of_atoms": 0.097, "formation_energy_eV_per_atom": -1.384, "structure_is_from": "the Materials Project"}], "energy_above_that_mixture_meV_per_atom": 471}, "structure": {"cell": {"a": 7.175, "b": 7.712, "c": 12.772, "alpha": 87.77, "beta": 89.21, "gamma": 66.65}, "sites": [["C", "2i", 0.0649, 0.2608, 0.4692], ["C", "2i", 0.0954, 0.2187, 0.3614], ["C", "2i", 0.101, 0.3527, 0.2871], ["C", "2i", 0.1177, 0.0391, 0.3298], ["C", "2i", 0.1371, 0.3045, 0.1829], ["C", "2i", 0.1537, 0.9924, 0.2265], ["C", "2i", 0.1708, 0.121, 0.15], ["C", "2i", 0.3091, 0.8874, 0.0132], ["C", "2i", 0.3331, 0.0148, 0.8282], ["C", "2i", 0.3334, 0.8703, 0.8976], ["C", "2i", 0.364, 0.9848, 0.7217], ["C", "2i", 0.3666, 0.6936, 0.8593], ["C", "2i", 0.3982, 0.809, 0.6831], ["C", "2i", 0.4002, 0.6646, 0.7535], ["H", "2i", 0.0781, 0.4936, 0.3094], ["H", "2i", 0.1056, 0.9358, 0.3862], ["H", "2i", 0.1688, 0.8545, 0.2035], ["H", "2i", 0.1854, 0.1785, -0.0058], ["H", "2i", 0.3131, 0.1529, 0.8546], ["H", "2i", 0.3598, 0.099, 0.6687], ["H", "2i", 0.371, 0.5784, 0.912], ["O", "2i", 0.0638, 0.617, 0.14], ["O", "2i", 0.2046, 0.4136, 0.0212], ["O", "2i", 0.3274, 0.4009, 0.7488], ["O", "2i", 0.374, 0.7486, 0.0723], ["O", "2i", 0.4109, 0.5985, 0.3383], ["N", "2i", 0.0414, 0.2883, 0.5577], ["N", "2i", 0.1356, 0.4546, 0.1103], ["N", "2i", 0.2103, 0.07, 0.0469], ["N", "2i", 0.4418, 0.4747, 0.7181], ["Cl", "2i", 0.4243, 0.7767, 0.5505]], "relaxed_in": "r²SCAN+rVV10", "before_relaxation": {"source": "a measured one from the Crystallography Open Database", "space_group": "P-1", "cell": {"a": 7.49, "b": 7.804, "c": 12.931, "alpha": 88.12, "beta": 88.41, "gamma": 67.1}, "sites": [["C", "2i", 0.0663, 0.2582, 0.4673], ["C", "2i", 0.0977, 0.2154, 0.3588], ["C", "2i", 0.1031, 0.3478, 0.2861], ["C", "2i", 0.1227, 0.0384, 0.3275], ["C", "2i", 0.1383, 0.3003, 0.1832], ["C", "2i", 0.157, 0.9923, 0.2251], ["C", "2i", 0.1712, 0.1203, 0.1504], ["C", "2i", 0.3105, 0.89, 0.0128], ["C", "2i", 0.3307, 0.0143, 0.8286], ["C", "2i", 0.3345, 0.872, 0.8971], ["C", "2i", 0.3598, 0.9849, 0.7235], ["C", "2i", 0.3704, 0.6963, 0.8588], ["C", "2i", 0.3955, 0.8103, 0.685], ["C", "2i", 0.4015, 0.6684, 0.7544], ["H", "2i", 0.0832, 0.4673, 0.3063], ["H", "2i", 0.1161, 0.9507, 0.3762], ["H", "2i", 0.171, 0.8742, 0.2052], ["H", "2i", 0.183, 0.158, 0], ["H", "2i", 0.3082, 0.1313, 0.8538], ["H", "2i", 0.3554, 0.082, 0.6786], ["H", "2i", 0.3731, 0.5994, 0.9033], ["O", "2i", 0.0668, 0.6103, 0.1416], ["O", "2i", 0.2026, 0.411, 0.0228], ["O", "2i", 0.3301, 0.4091, 0.7422], ["O", "2i", 0.3766, 0.7552, 0.0701], ["O", "2i", 0.4082, 0.5947, 0.3336], ["N", "2i", 0.0408, 0.2869, 0.554], ["N", "2i", 0.1366, 0.4501, 0.1114], ["N", "2i", 0.2098, 0.0683, 0.0462], ["N", "2i", 0.4435, 0.4801, 0.7174], ["Cl", "2i", 0.4241, 0.7767, 0.5535]]}}, "measured": ["Measured at an unlisted temperature: a = 7.490 Å, b = 7.804 Å, c = 12.931 Å, α = 88.12°, β = 88.41° and γ = 67.10° (Cronin et al., Acta Crystallographica C, 2000; COD 2010594). The relaxed volume is 6.8% smaller. In the measured cell, the relaxed fractional coordinates put every atom but H within 0.12 Å of its measured place, and every H within 0.21 Å. A measured place of H is often rough, above all where it was found with X-rays, which hardly see H and put it too near the atom that it is bonded to."], "notes_on_the_results": {"notes": ["DFT reaches this structure both by itself and after a learned potential has taken the relaxation's first steps. No distortion of lower symmetry was looked for, except any that an order of spins or orbitals brings, so the crystal may be unstable against one.", "Its volume ends 7% smaller than in the measured structure from which it began. The calculation leaves out thermal and zero-point expansion.", "The strongest bonds, judged by their lengths, form separate C₁₄H₇O₅N₄Cl groups, and the shortest contact between those is H–O at 2.33 Å. Between atoms other than H it is O–O at 2.75 Å.", "No moments survive from a start with parallel spins.", "The band gap is direct, at a point near k = (0.06, 0.39, −0.28). The valence bands are as high at the zone-boundary point k = (0, 0.5, 0.5), to within 0.01 eV. Here k is in the reciprocal axes of the conventional cell."]}, "run_times": {"relaxation_and_ground_state": ["The learned potential PET-MAD, first guess at the structure, which DFT may not use (62 atoms): 46 s on 4 vCPUs (AMD EPYC).", "r²SCAN+rVV10 single point, 2 runs (62 atoms, 18 k-points, spin-polarised): 13 to 28 s each on 16 vCPUs.", "r²SCAN+rVV10 relaxation, 4 runs (62 atoms): from 18 s (18 k-points, 2 steps) to 54 s (18 k-points, 13 steps) on 16 vCPUs (Intel Xeon), summing to 2.6 min.", "r²SCAN+rVV10 single point with band energies, 2 runs (62 atoms, 18 k-points): 18 s (bands at 69 k-points) and 72 s (bands at 96 k-points) on 16 vCPUs.", "Together these used 80 vCPU-minutes."]}}